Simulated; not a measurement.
{"formula": "Na2AgMnBr6", "space_group": "P1", "property": "magnetic ordering temperature, exchange couplings and magnons", "method": {"name": "r²SCAN linear response, with a classical Monte Carlo", "program": "The DFT code and UppASD 6.0.2"}, "notes": ["The spins are turned slightly, with all the electrons free to relax, and the energy is mapped on E = −Σ J e·e over pairs of unit vectors, so a positive J favours parallel spins.", "The response leaves out the U with which the crystal was relaxed.", "The Curie–Weiss temperature is much rougher than an ordering temperature, and can have the wrong sign where couplings compete.", "A coupling's neighbours are the number of such pairs that an atom of its first site has, on average.", "The remaining notes are on the crystal's structure and ground state.", "r²SCAN+U+rVV10 can choose the wrong magnetic order, or give one to a crystal that really has none."], "caution": "Some of these results are doubtful; see the notes after them.", "structure": {"cell": {"a": 7.046, "b": 7.146, "c": 7.374, "alpha": 61.98, "beta": 61.58, "gamma": 59.54}, "sites": [["Na", "1a", 0, 0, 0], ["Na", "1a", 0.4948, 0.4914, 0.5132], ["Ag", "1a", 0.1998, 0.1949, 0.4103], ["Mn", "1a", 0.6974, 0.6923, 0.9152], ["Br", "1a", 0.0523, 0.8129, 0.6846], ["Br", "1a", 0.3383, 0.5741, 0.1611], ["Br", "1a", 0.4457, 0.0558, 0.6757], ["Br", "1a", 0.5721, 0.9248, 0.1738], ["Br", "1a", 0.8237, 0.4405, 0.6768], ["Br", "1a", 0.9341, 0.3262, 0.1711]], "relaxed_in": "r²SCAN+U+rVV10 (U = 1.7 eV on Mn)", "starting_structure": "a calculated one from the Alexandria database"}, "values": {"curie_temperature_K": 287, "mean_field_temperature_K": 343, "curie_weiss_temperature_K": 343, "model_keeps_the_order": true, "magnon_bandwidth_meV": 59, "spin_wave_stiffness_meV_Å2": 491, "exchange_stiffness_pJ_per_m": 2.9, "mean_spins_with_what_they_induce_μB": {"Mn": 4.0}, "chief_couplings": [{"pair": "Mn–Mn", "distance_Å": 7.05, "neighbours": 2, "J_meV": 7.8}, {"pair": "Mn–Mn", "distance_Å": 7.05, "neighbours": 2, "J_meV": 3.1}, {"pair": "Mn–Mn", "distance_Å": 7.15, "neighbours": 2, "J_meV": 3.2}, {"pair": "Mn–Mn", "distance_Å": 7.38, "neighbours": 2, "J_meV": 9.3}, {"pair": "Mn–Mn", "distance_Å": 7.38, "neighbours": 2, "J_meV": 4.2}, {"pair": "Mn–Mn", "distance_Å": 7.48, "neighbours": 2, "J_meV": 4.8}, {"pair": "Mn–Mn", "distance_Å": 10.2, "neighbours": 4, "J_meV": 4.3}, {"pair": "Mn–Mn", "distance_Å": 10.35, "neighbours": 2, "J_meV": 2.3}]}, "ground_state": {"method": "r²SCAN+U+rVV10", "program": "dft", "energy_above_hull_meV_per_atom": 39, "magnetic_order": "ferromagnetic"}, "notes_on_the_results": {"notes": ["An oxide or a halide without a gap is often a false metal, whose couplings can be far from the real crystal's.", "In this calculation it is a metal. The moment on Ag (0.14 μB) counts as induced, and not as a spin. Induced moments are by Hirshfeld's partitioning.", "All of one atom's couplings add up to: Mn +88.6 meV. The model fades them out between 12 and 24 Å, and each sum is of the faded ones, though the chief couplings are given whole.", "In the model this order is stable against every small turn, so no spiral, canting or other order lies lower.", "The magnons are from linear spin-wave theory without anisotropy. Their stiffness is the geometric mean of three principal values that run from 340 to 650 meV Å². The higher magnons would be broadened by the electrons' spin flips.", "The response is on a k-mesh of 343 points, with a smearing of 0.1 eV.", "A metal's distant couplings converge slowly. In our test on 142 metals of up to 16 atoms, by the force theorem, a k-mesh 1.5 times as fine, with the couplings faded out by 36 Å, changed the mean-field temperature by a median 1%. It changed those stiffnesses and magnon speeds that we would give as values by a median 3%, and one in ten by over 14%, and it reversed the order's stability against small turns in 9 of the metals.", "The remaining notes are on the crystal's structure and ground state.", "The crystal comes out as a metal with its U, which suits insulators: a U favours moments, and an order of charges or orbitals that would open a gap can be missed."]}, "run_times": {"this_property": ["r²SCAN single point (10 atoms, 60 k-points, spin-polarised, light settings): 27 s on 16 vCPUs (Intel Xeon).", "r²SCAN single point with exchange couplings (10 atoms, 7×7×7 k-mesh, spin-polarised): 5.8 min on 16 vCPUs (Intel Xeon).", "UppASD, classical Heisenberg Monte Carlo temperature scan with the model's ground state and spin waves (1 spin and 108 couplings per cell, supercells of some thousands of spins): 2.0 min on 2 vCPUs (Intel Xeon).", "Together these used 1.7 vCPU-hours."]}}